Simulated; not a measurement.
{"formula": "BaIn2Te2Se2", "space_group": "Cccm", "property": "spin–orbit splittings at the band edges", "method": {"name": "r²SCAN with spin–orbit coupling", "program": "dft", "known_error": "In our tests on 11 semiconductors with no atom heavier than tellurium, r²SCAN's split-off energies were typically 5% under the measured ones (in Carrier and Wei, arXiv:cond-mat/0403409), while its gaps are usually too narrow, and its spin splittings have had only one test against measurement (Sakano et al., arXiv:1205.3005)."}, "notes": ["The bands, and so the gap, were made self-consistent with spin–orbit coupling, with no atom moved.", "The crystal has an inversion, which with time reversal keeps every level twofold, so no band's spins are split.", "Coordinates of k are in the reciprocal axes of the conventional cell.", "The remaining notes are on the crystal's structure and ground state.", "The gap in r²SCAN+rVV10 is typically 20 to 30% too narrow, by our tests.", "With spin–orbit coupling a gap in r²SCAN+rVV10 is usually too narrow, so it needn't be nearer the real one than the gap without."], "values": {"r²SCAN_gap_without_the_coupling_eV": 1.84, "r²SCAN_gap_with_the_coupling_eV": 1.7, "valence_top_at": "Γ", "conduction_bottom_at": "zone-boundary point k = (0, 1, 0)", "valence_spin_splitting_meV": 0, "valence_spin_splitting_coefficient_α_eV_Å": 0, "conduction_spin_splitting_meV": 0, "conduction_spin_splitting_coefficient_α_eV_Å": 0}, "structure": {"cell": {"a": 7.017, "b": 11.779, "c": 11.765}, "sites": [["Ba", "4a", 0, 0, 0.25], ["In", "8l", 0.009, 0.2682, 0], ["Te", "8k", 0.25, 0.25, 0.3194], ["Se", "8l", 0.2217, 0.081, 0]], "relaxed_in": "r²SCAN+rVV10", "starting_structure": "a calculated one, made by putting other elements into a structure from the Materials Project or the Crystallography Open Database and relaxing it with the learned potential PET-OMat"}, "ground_state": {"method": "r²SCAN+rVV10", "program": "dft", "energy_above_hull_meV_per_atom": 17, "magnetic_order": "none"}, "notes_on_the_results": {"notes": ["Without the coupling, neither edge is a threefold level that lies clear of the other bands, so no split-off energy is given."]}, "run_times": {"this_property": ["r²SCAN single point, 2 runs (14 atoms): 18 s (24 k-points) and 25 s (96 k-points) on 4 vCPUs (AMD EPYC).", "r²SCAN single point with band energies (14 atoms, 24 k-points, bands at 42 k-points): 11 s on 16 vCPUs (AMD EPYC).", "r²SCAN single point with band energies, 2 runs (14 atoms, 24 k-points): 21 s (bands at 17 k-points) and 25 s (bands at 29 k-points) on 4 vCPUs (AMD EPYC).", "r²SCAN+SOC single point with band energies (14 atoms, 24 k-points, with a search for the band edges over many further k-points): 33 s on 16 vCPUs (AMD EPYC).", "Together these used 18 vCPU-minutes."]}}